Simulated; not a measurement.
{"material": "Cd(0001) on PdCoO₂(01−12) (delafossite structure)", "family": "metal films on ceramics with which they would react", "design": {"metal": "Cd(0001)", "substrate": "PdCoO2(01-12)"}, "interface": "Cd(0001) on PdCoO₂(01−12) (delafossite structure)", "metal_structure": "hcp", "model": "A clean film on a clean face, at 0 K. It is strained to a common cell with at least six of its atoms to a layer, and never to a smaller one or a multiple of that, even where the two lattices match, so it usually meets the face at many different sites. The work of adhesion is the work to part them, or twice the metal's surface energy if that is less. The contact angle follows from it by the Young–Dupré equation.", "method": "r²SCAN+rVV10 with PAW at 450 eV, in the DFT code. The learned potential PET-MAD searched for the face's reconstruction and the film's placing, and DFT relaxed the lowest that it found, with the ceramic's lower half held and the film's outer layers rigid. There is no dipole correction. Each material's crystal and surface energy, and an insulator's band edges, were calculated once beforehand, and aren't among this design's timed runs.", "check_against_measurements": {"summary": "This method failed its check. On 45 pairs that would react, changes in the work of adhesion were 1.3 J/m² from those of liquid drops, mostly read at second hand, where 0.45 was allowed and predicting none gives 0.94. Under half of the large changes had the right sign. The drops' works were divided by 0.78, for temperature. A real drop lies on the products of its reaction, while this film lies on the unreacted crystal. The angle was not scored, and the height and any barrier are unchecked.", "properties": {}}, "known_limit": "There is no Hubbard U, and no spin unless the metal is a magnet, so the oxide's metal ions at the cut face may be poorly described.", "work_of_adhesion_J_per_m2": 0.92, "work_to_part_J_per_m2": 1.35, "work_to_part_before_sides_relax_J_per_m2": 1.5, "work_to_part_by_PET_MAD_J_per_m2": 0.99, "given_back_as_sides_relax_J_per_m2": {"film": 0.06, "ceramic": 0.09}, "contact_angle_degrees": 0, "metal_surface_energy_J_per_m2": 0.46, "ceramic_surface_energy_mean_of_both_faces_J_per_m2": 1.72, "first_layer_above_highest_ceramic_atom_angstrom": 2.0, "first_layer_to_nearest_ceramic_atom": {"Cd–O": {"least_angstrom": 2.27, "mean_angstrom": 2.74, "film_atoms": 11, "film_atoms_near_the_least": 5, "near_means_within_angstrom": 0.35}, "Cd–Co": {"least_angstrom": 2.79, "mean_angstrom": 3.2, "film_atoms": 11, "film_atoms_near_the_least": 5, "near_means_within_angstrom": 0.35}, "Cd–Pd": {"least_angstrom": 2.8, "mean_angstrom": 3.24, "film_atoms": 11, "film_atoms_near_the_least": 6, "near_means_within_angstrom": 0.35}}, "in_the_top_angstrom_of_a_cell_of_the_bare_face": "2 O, 1 Co and 1 Pd", "area_angstrom2": 86.2, "film_principal_strains": [0.0676, -0.0385], "angle_as_laid_between_film_shortest_in_plane_bond_and_face_shortest_repeat_degrees": 10.3, "k_mesh": [3, 3, 1], "crystals": ["PdCoO₂ is indexed in R-3m, with a = 2.814 Å, c = 17.721 Å, as DFT relaxed it. It started from the Materials Project's entry mp-18919, which PET-MAD relaxed first."], "structure_relaxed_by_PET_MAD": {"cell_angstrom": [[-5.627, 6.126, 0.0], [-8.441, -6.126, 0.0], [0.0, 0.0, 29.595]], "elements": ["O", "O", "O", "O", "O", "Co", "Co", "Co", "Co", "Co", "Pd", "Pd", "Pd", "Pd", "Pd", "O", "O", "O", "O", "O", "O", "O", "O", "O", "O", "Co", "Co", "Co", "Co", "Co", "Pd", "Pd", "Pd", "Pd", "Pd", "O", "O", "O", "O", "O", "O", "O", "O", "O", "O", "Co", "Co", "Co", "Co", "Co", "Pd", "Pd", "Pd", "Pd", "Pd", "O", "O", "O", "O", "O", "O", "O", "O", "O", "O", "Co", "Co", "Co", "Co", "Co", "Pd", "Pd", "Pd", "Pd", "Pd", "O", "O", "O", "O", "O", "Cd", "Cd", "Cd", "Cd", "Cd", "Cd", "Cd", "Cd", "Cd", "Cd", "Cd", "Cd", "Cd", "Cd", "Cd", "Cd", "Cd", "Cd", "Cd", "Cd", "Cd", "Cd", "Cd", "Cd", "Cd", "Cd", "Cd", "Cd", "Cd", "Cd", "Cd", "Cd", "Cd", "Cd", "Cd", "Cd", "Cd", "Cd", "Cd", "Cd", "Cd", "Cd", "Cd", "Cd"], "positions_angstrom": [[-5.628, -2.94, 5.5], [-8.441, 3.186, 5.5], [-5.628, 3.186, 5.5], [-11.255, -2.94, 5.5], [-8.441, -2.94, 5.5], [-4.221, -1.887, 6.032], [-7.035, 4.24, 6.032], [-4.221, 4.24, 6.032], [-9.848, -1.887, 6.032], [-7.035, -1.887, 6.032], [-11.256, 1.305, 6.061], [-8.442, 1.305, 6.061], [-5.628, 1.305, 6.061], [-2.814, 1.305, 6.061], [-8.442, -4.822, 6.061], [-5.628, -0.668, 6.496], [-2.814, -0.668, 6.496], [-5.628, 5.458, 6.496], [-11.255, -0.668, 6.496], [-8.441, -0.668, 6.496], [-4.221, -2.269, 7.834], [-7.034, 3.857, 7.834], [-4.221, 3.857, 7.834], [-9.848, -2.269, 7.834], [-7.034, -2.269, 7.834], [-5.628, -1.124, 8.335], [-2.814, -1.124, 8.335], [-5.628, 5.002, 8.335], [-11.255, -1.124, 8.335], [-8.441, -1.124, 8.335], [-9.848, 1.936, 8.358], [-7.035, 1.936, 8.358], [-4.221, 1.936, 8.358], [-9.848, -4.19, 8.358], [-7.035, -4.19, 8.358], [-9.848, 0.016, 8.875], [-7.034, 0.016, 8.875], [-4.221, 0.016, 8.875], [-1.407, 0.016, 8.875], [-12.662, 0.016, 8.875], [-5.626, -1.601, 10.177], [-2.812, -1.602, 10.174], [-5.624, 4.523, 10.174], [-11.252, -1.604, 10.177], [-8.44, -1.601, 10.178], [-4.22, -0.466, 10.712], [-1.404, -0.47, 10.709], [-12.658, -0.471, 10.714], [-9.847, -0.466, 10.716], [-7.035, -0.462, 10.715], [-5.625, -3.531, 10.698], [-8.439, 2.594, 10.693], [-5.62, 2.595, 10.7], [-2.808, 2.595, 10.706], [-8.439, -3.531, 10.698], [-11.255, 0.673, 11.244], [-8.442, 0.679, 11.235], [-5.625, 0.677, 11.245], [-2.809, 0.673, 11.245], [-8.438, -5.454, 11.237], [-4.215, -0.943, 12.558], [-1.394, -0.954, 12.554], [-12.652, -0.952, 12.568], [-9.847, -0.938, 12.571], [-7.036, -0.93, 12.565], [-11.26, 0.227, 13.084], [-8.442, 0.236, 13.089], [-5.619, 0.228, 13.084], [-2.799, 0.218, 13.066], [-8.433, -5.906, 13.057], [-4.227, -2.889, 13.067], [-7.022, 3.228, 13.071], [-4.196, 3.225, 13.094], [-9.823, -2.896, 13.085], [-7.04, -2.887, 13.059], [-9.864, 1.316, 13.642], [-7.029, 1.316, 13.648], [-4.196, 1.298, 13.655], [-1.392, 1.294, 13.656], [-7.052, -4.816, 13.645], [-7.165, 1.055, 15.928], [-10.103, 1.748, 15.877], [-12.086, -0.377, 15.863], [-14.026, -2.498, 15.495], [-11.402, 4.465, 15.268], [-13.25, 2.347, 15.767], [-15.249, 0.281, 15.862], [-8.452, 4.11, 15.364], [-14.546, 4.916, 15.369], [-16.683, 3.043, 15.582], [-18.277, 0.646, 15.924], [-6.925, 2.911, 18.361], [-9.988, 3.482, 18.392], [-11.702, 1.182, 18.54], [-13.49, -1.07, 18.543], [-11.232, 6.222, 18.571], [-12.996, 4.007, 18.368], [-14.766, 1.747, 18.5], [-16.579, -0.488, 18.545], [-8.671, 0.638, 18.554], [-10.381, -1.625, 18.411], [-17.874, 2.33, 18.444], [-7.933, 1.904, 21.31], [-11.002, 2.461, 21.31], [-12.793, 0.233, 21.31], [-14.583, -1.995, 21.31], [-12.281, 5.246, 21.31], [-14.072, 3.018, 21.31], [-15.862, 0.79, 21.31], [-9.212, 4.689, 21.31], [-15.351, 5.802, 21.31], [-17.141, 3.575, 21.31], [-18.932, 1.347, 21.31], [-7.762, 3.575, 24.095], [-10.832, 4.132, 24.095], [-12.622, 1.904, 24.095], [-14.413, -0.324, 24.095], [-12.111, 6.916, 24.095], [-13.901, 4.689, 24.095], [-15.692, 2.461, 24.095], [-17.482, 0.233, 24.095], [-9.553, 1.347, 24.095], [-11.343, -0.881, 24.095], [-18.761, 3.018, 24.095]]}, "structure_relaxed_by_DFT": {"cell_angstrom": [[-5.627, 6.126, 0.0], [-8.441, -6.126, 0.0], [0.0, 0.0, 29.595]], "elements": ["O", "O", "O", "O", "O", "Co", "Co", "Co", "Co", "Co", "Pd", "Pd", "Pd", "Pd", "Pd", "O", "O", "O", "O", "O", "O", "O", "O", "O", "O", "Co", "Co", "Co", "Co", "Co", "Pd", "Pd", "Pd", "Pd", "Pd", "O", "O", "O", "O", "O", "O", "O", "O", "O", "O", "Co", "Co", "Co", "Co", "Co", "Pd", "Pd", "Pd", "Pd", "Pd", "O", "O", "O", "O", "O", "O", "O", "O", "O", "O", "Co", "Co", "Co", "Co", "Co", "Pd", "Pd", "Pd", "Pd", "Pd", "O", "O", "O", "O", "O", "Cd", "Cd", "Cd", "Cd", "Cd", "Cd", "Cd", "Cd", "Cd", "Cd", "Cd", "Cd", "Cd", "Cd", "Cd", "Cd", "Cd", "Cd", "Cd", "Cd", "Cd", "Cd", "Cd", "Cd", "Cd", "Cd", "Cd", "Cd", "Cd", "Cd", "Cd", "Cd", "Cd", "Cd", "Cd", "Cd", "Cd", "Cd", "Cd", "Cd", "Cd", "Cd", "Cd", "Cd"], "positions_angstrom": [[-5.628, -2.94, 5.5], [-8.441, 3.186, 5.5], [-5.628, 3.186, 5.5], [-11.255, -2.94, 5.5], [-8.441, -2.94, 5.5], [-4.221, -1.887, 6.032], [-7.035, 4.24, 6.032], [-4.221, 4.24, 6.032], [-9.848, -1.887, 6.032], [-7.035, -1.887, 6.032], [-11.256, 1.305, 6.061], [-8.442, 1.305, 6.061], [-5.628, 1.305, 6.061], [-2.814, 1.305, 6.061], [-8.442, -4.822, 6.061], [-5.628, -0.668, 6.496], [-2.814, -0.668, 6.496], [-5.628, 5.458, 6.496], [-11.255, -0.668, 6.496], [-8.441, -0.668, 6.496], [-4.221, -2.269, 7.834], [-7.034, 3.857, 7.834], [-4.221, 3.857, 7.834], [-9.848, -2.269, 7.834], [-7.034, -2.269, 7.834], [-5.628, -1.124, 8.335], [-2.814, -1.124, 8.335], [-5.628, 5.002, 8.335], [-11.255, -1.124, 8.335], [-8.441, -1.124, 8.335], [-9.848, 1.936, 8.358], [-7.035, 1.936, 8.358], [-4.221, 1.936, 8.358], [-9.848, -4.19, 8.358], [-7.035, -4.19, 8.358], [-9.848, 0.016, 8.875], [-7.034, 0.016, 8.875], [-4.221, 0.016, 8.875], [-1.407, 0.016, 8.875], [-12.662, 0.016, 8.875], [-5.626, -1.607, 10.174], [-2.811, -1.608, 10.172], [-5.622, 4.516, 10.171], [-11.249, -1.611, 10.174], [-8.439, -1.609, 10.175], [-4.217, -0.466, 10.706], [-1.4, -0.471, 10.705], [-12.653, -0.472, 10.709], [-9.843, -0.468, 10.712], [-7.033, -0.464, 10.709], [-5.627, -3.538, 10.692], [-8.44, 2.59, 10.69], [-5.621, 2.588, 10.692], [-2.804, 2.589, 10.702], [-8.44, -3.538, 10.698], [-11.252, 0.67, 11.227], [-8.441, 0.674, 11.223], [-5.623, 0.673, 11.225], [-2.805, 0.669, 11.23], [-8.434, -5.459, 11.227], [-4.21, -0.952, 12.523], [-1.388, -0.961, 12.523], [-12.644, -0.959, 12.536], [-9.842, -0.948, 12.546], [-7.034, -0.945, 12.534], [-11.249, 0.205, 13.079], [-8.434, 0.205, 13.088], [-5.612, 0.195, 13.076], [-2.793, 0.187, 13.062], [-8.425, -5.932, 13.054], [-4.224, -2.9, 13.007], [-7.016, 3.22, 13.007], [-4.191, 3.216, 13.036], [-9.824, -2.9, 13.064], [-7.04, -2.902, 13.012], [-9.853, 1.318, 13.586], [-7.018, 1.312, 13.576], [-4.194, 1.293, 13.587], [-1.389, 1.286, 13.608], [-7.044, -4.821, 13.592], [-7.176, 1.083, 15.826], [-10.22, 1.778, 15.818], [-12.132, -0.384, 15.719], [-14.004, -2.562, 15.469], [-11.472, 4.475, 15.248], [-13.382, 2.397, 15.7], [-15.212, 0.17, 15.759], [-8.471, 4.039, 15.335], [-14.652, 5.036, 15.482], [-16.65, 3.01, 15.583], [-18.236, 0.582, 15.8], [-6.899, 2.858, 18.227], [-9.934, 3.409, 18.326], [-11.699, 1.132, 18.373], [-13.47, -1.124, 18.406], [-11.212, 6.146, 18.401], [-12.963, 3.928, 18.347], [-14.778, 1.71, 18.309], [-16.562, -0.538, 18.406], [-8.644, 0.564, 18.385], [-10.388, -1.674, 18.355], [-17.88, 2.28, 18.262], [-7.964, 1.892, 21.084], [-11.034, 2.448, 21.084], [-12.824, 0.221, 21.084], [-14.615, -2.007, 21.084], [-12.313, 5.233, 21.084], [-14.103, 3.005, 21.084], [-15.894, 0.778, 21.084], [-9.243, 4.676, 21.084], [-15.382, 5.79, 21.084], [-17.173, 3.562, 21.084], [-18.963, 1.335, 21.084], [-7.794, 3.562, 23.869], [-10.863, 4.119, 23.869], [-12.654, 1.892, 23.869], [-14.444, -0.336, 23.869], [-12.142, 6.904, 23.869], [-13.933, 4.676, 23.869], [-15.723, 2.448, 23.869], [-17.514, 0.221, 23.869], [-9.584, 1.335, 23.869], [-11.375, -0.893, 23.869], [-18.793, 3.005, 23.869]]}, "work_of_adhesion_is_capped": "The calculated work to part is larger than the metal's own work of cohesion, so the work of adhesion is the latter. The work to part is the interface's, and a margin of under about 0.1 J/m² doesn't settle which would break first.", "notes_on_the_results": {"warnings": ["By PET-MAD's energies of known phases, these two would react, by 0.22 eV an atom. This is their contact before any new phase has grown."]}, "run_times": ["search of a film's placings with PET-MAD (124 atoms): 95 s on 16 vCPUs (AMD EPYC).", "r²SCAN+rVV10 relaxation of a slab, 5 runs (44 to 124 atoms): 57 to 620 s each on 16 vCPUs (AMD EPYC, Intel Xeon)."]}